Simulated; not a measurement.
{"formula": "FeRh4Cu", "space_group": "P4/mmm", "property": "magnetic ground state among collinear orders", "method": {"name": "r²SCAN", "program": "dft", "known_error": "On metals of V to Ni other than oxides and halides in our tests, it told rightly whether a magnet has a net moment or is an antiferromagnet in 82 of 96, made strong magnets' net moments 14% too large on average, and gave moments to 13 of 22 that have no magnetic order. Its competing phases and elements may have used any of our builds. Put on one zero, their energies agreed within 0.13 meV per atom in nine of ten, but about one magnetic run in fifty ended in another state."}, "notes": ["The moments are spins alone, and a site's is that within a sphere whose radius is about 0.4 of its atom's shortest bond.", "A label such as Rh1 counts that element's sites, in the structure's order.", "r²SCAN puts the magnetic metals Cr, Fe and Co too low in energy beside many of their compounds, so one that has been made can seem unstable, most of all where that element is among its competing phases.", "Plain r²SCAN's moments in the antiferromagnetic metals that we tested were about right where the measured ones are large, but 1 to 2 μB too high where those are about 2 μB or less. Plain r²SCAN also gives moments, small or large, to many metals that have no magnetic order."], "caution": "Some of these results are doubtful; see the notes after them.", "values": {"magnetic_order": "antiferromagnetic", "kind_of_order_is_decided_in_this_method": true, "net_moment_μB_per_formula_unit": 0.0, "site_moments_μB": {"Fe": [3.18, -3.18], "Rh1": [0.17, -0.17]}, "list_of_orders": [{"order": "spins opposed in all of the Fe–Fe pairs at 2.69 Å and all at 11.02 Å", "energy_meV_per_magnetic_atom": -32}, {"order": "the ground state's order (spins opposed in all of the Fe–Fe pairs at 2.69 Å and none at 11.02 Å)", "energy_meV_per_magnetic_atom": -32}, {"order": "spins opposed in all of the Fe–Fe pairs at 2.69 Å and half at 11.02 Å", "energy_meV_per_magnetic_atom": -32}, {"order": "spins opposed in half of the Fe–Fe pairs at 2.69 Å and none at 11.02 Å", "energy_meV_per_magnetic_atom": -24}, {"order": "parallel spins on Fe with Rh1 opposed", "energy_meV_per_magnetic_atom": 0}]}, "structure": {"cell": {"a": 2.7, "c": 10.848}, "sites": [["Fe", "1a", 0, 0, 0], ["Rh", "2g", 0, 0, 0.3363], ["Rh", "2h", 0.5, 0.5, 0.1625], ["Cu", "1d", 0.5, 0.5, 0.5]], "relaxed_in": "r²SCAN", "starting_structure": "a calculated one from the Alexandria database"}, "ground_state": {"method": "r²SCAN", "program": "dft", "energy_above_hull_meV_per_atom": 101}, "notes_on_the_results": {"notes": ["By their coarse meshes of k-points, the list's energies can be several meV off.", "Spins are opposed in all of the Fe–Fe pairs at 2.70 Å and in none at 3.82 Å. The spins form alternating (110) layers, 1.9 Å apart.", "This is the lowest state found from 11 collinear starts. The list's distances and energies, per Fe, are from rougher runs with fewer k-points, on the structure relaxed from parallel spins. With the two compared states relaxed and with the full k-points, this state lies 49 meV per Fe below the state whose large Fe spins are parallel. The order that is lowest in the list ends 7.4 meV per Fe above this one. The list leaves out further states, from −5.9 up."]}}